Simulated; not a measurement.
{"property": "capture of carriers at a defect's level", "host": "α-Al₂O₃", "formula": "Al2O3", "space_group": "R-3c", "defect": "C on a site of Al next to Ca on a site of Al", "symbol": "C_Al–Ca_Al", "level": "(-1/-2)", "method": "Every value is calculated by DFT, and not measured, in our plane-wave PAW DFT code. Each is under its method's name: the screened hybrid HSE06; DD-r²SCAN, which is r²SCAN with a share of 1/ε∞ = 0.322 of unscreened exact exchange; the middle-range hybrid HISS; or plain r²SCAN, whose gap is too narrow. The cell has 190 sites, on r²SCAN's lattice, with one mean-value k-point and smooth cutoffs centred on 510 eV (HSE06 and HISS) and 540 eV (DD-r²SCAN and r²SCAN). Each charge's start came from a search of many sites, shapes and spins in r²SCAN and HSE06, on an earlier build. HSE06 relaxed those starts. To find two states that a downhill path joins, one charge's structure is then given the other charge and relaxed. Each method relaxed both states at those spins, and followed each along the line through the minima, with closed shells kept unpolarised. Lower electronic states were searched for at both minima's structures, and not at the other points. The points take a looser SCF tolerance than the default, which moved a test's energy by under 0.2 meV. Where the carrier leaves its orbital on the defect, the difference of the two curves is extended as a straight line. Levels have Kumagai and Oba's correction (Phys. Rev. B 89, 195205), and count from that method's own band edges. The ions beyond the cell are added, as a second vibration that a point charge displaces, to the relaxation energies, Huang–Rhys factors, light, barriers and cross-sections. Cross-sections follow Alkauskas, Yan and Van de Walle (Phys. Rev. B 90, 075202), on each method's anharmonic curves. All take HSE06's electron–phonon coupling with the bands within 26 meV of the edge, uncorrected for the cell's charge, and a point charge's Sommerfeld factor at HSE06's harmonic mean mass. That analysis is by our own code. There is no spin–orbit coupling, dispersion term, vibrational entropy or narrowing of the gap by vibrations.", "lab_check": {"result": "This kind missed most of the marks that were set before it was compared with measurements. Only its levels passed. The figures are HSE06's, mostly for Si, Ge and GaN, and no gate oxide or silicon nitride was checked.", "levels": "Passed in HSE06 and DD-r²SCAN, and missed in the other two. 55 of 57 were found, and missed by 0.13 eV on average (10% of the gap), and by up to 0.67. DD-r²SCAN's missed by 0.13, HISS's by 0.18 and r²SCAN's by 0.28. Differences within a host missed by 0.14 eV, which is 90% of their mean size, though those over 0.2 eV had the right sign in 93% of pairs. The only three in oxides (Ga₂O₃ and ZnO) were all about 0.4 eV too shallow (34 to 71% of their depth). HSE06's gaps of GaN and AlN are 8% too narrow, and the other hybrids' 5 to 16% too wide. Oxides' gaps may be further off.", "relaxation_energies": "Missed. 20 were too large by 0.17 eV on average (53% of the measured mean), as an offset and not a factor, and the other hybrids' were larger still. In GaN about 0.07 eV of that comes from how the measured ones are defined. Changes within a host were good to 28%, and those over 0.1 eV had the right sign in 96% of pairs. Ten phonon energies were 37% too low, largely as they leave out the ions beyond the cell.", "light": "Missed. All 16 energies were too low, by 0.45 eV on average (17%; DD-r²SCAN's missed by 12% and HISS's by 11%) and by up to 1.3 in ZnO, though changes over 0.2 eV within a host all had the right sign. Ten widths in GaN were within 11% on average, but their order was unreliable.", "cross_sections": "Missed badly. 30 of 44 got a value. The 16 that release under three times their relaxation energy were off by a median factor of 10, and by up to 10⁵. The other 14 were off by a median factor of about 6,000, and by up to 10¹⁰ or more, nearly all too low, as were all 7 at attractive centres.", "barriers": "Missed. The cross-sections' own had a value for only 11, which missed by 0.02 eV on average, or as much as their size. Of the 16 classical barriers on the curves, 8 were under 0.1 eV, and the rest were 0.12 to 2.3 eV. So a high barrier or a small cross-section here doesn't show that the real capture is slow."}, "known_error": "A random sample, of 69 levels of 25 defects, was repeated in HSE06 in a cell about twice as large, at one k-point. In gaps over 2 eV the levels moved by 0.3% of the gap on average, the relaxation energies by 1.5% of their mean and the barriers by 5% of theirs. In narrower gaps those were 1.3%, 7% and 27%, the last mostly in a few cases. Cross-sections typically moved under twofold, but at worst by over 10⁵ (in Ge). By the later, fuller set of those repeats, about one in nine distances between the minima, and one in seven Huang–Rhys factors, moved by 10% or more. Searching 26 crossings in all coordinates changed their barriers by about 20% of their mean, and lowered 5 by over 0.1 eV. In a small cell, VASP's HSE06 repeated 172 sums of the two relaxation energies to 0.3% of their mean in the wider gaps, and to 0.5% in the narrower. In one more it ended in another electronic state, and was 55% higher. A barrier that rests on an extended curve is rough. Searching 61 defects again, with three times the random moves, found a lower state at 7 of their 183 stable charges (4%).", "definitions": "Q is the mass-weighted distance along the straight line from the higher charge's minimum (x = 0) to the lower's (x = 1). A charge's relaxation energy is its energy at the other's structure above its own minimum. Its phonon energy is from the cell's curvature along Q about that minimum, and its Huang–Rhys factor counts the phonons in its relaxation. A barrier on the curves is the least classical energy at which the two states meet, with the carrier at its band's edge. Tunnelling or a crossing off the line can make a real activation energy far lower, and a repulsive centre's field adds to it. Marcus's is (released − λ)²/4λ, for the mean relaxation energy λ, where the two are within twofold. A capture is inverted if it releases more than the final charge's relaxation energy. Light's energies are vertical ones, between the level and that band's edge. They're given where they lie in the gap and both charges keep the carrier on the defect, and don't show that it glows. A width is at half height, for a Gaussian. It takes one vibration along the line for all those in the cell, and so is narrower than they would give wherever soft and stiff ones both take part. A cross-section is for direct capture by many phonons alone, into one final structure, and is the coefficient over √(3kT/m), with the density-of-states mass. It leaves out capture through excited or hydrogen-like states, other vibrations, Auger capture and light, so a real one can be far larger. The carrier is taken to be in its band, though many oxides trap holes by themselves. A host's atom between the sites, with an empty site beside it, has sometimes just swung aside by about 1 Å, with its bonds whole. A small v is a vacancy.", "notes_with_values_in_HSE06_unless_they_name_another_method": ["Some of these results are doubtful; see the notes after them."], "band_gap_eV": {"HSE06": 8.11, "DD-r²SCAN": 10.15, "HISS": 9.45, "r²SCAN": 7.15}, "level_above_valence_band_eV": {"HSE06": 5.57, "DD-r²SCAN": 6.71, "HISS": 6.29, "r²SCAN": 4.66}, "distance_between_the_minima_u½Å": {"HSE06": 2.99, "DD-r²SCAN": 3.12, "HISS": 3.12, "r²SCAN": 2.89}, "longest_move_of_an_atom_Å": {"HSE06": 0.51, "DD-r²SCAN": 0.54, "HISS": 0.54, "r²SCAN": 0.49}, "part_of_each_relaxation_energy_from_ions_beyond_the_cell_eV": 0.39, "states": [{"charge": -1, "net_spin_μB": 1, "structure_in_HSE06": "One Ca lies 0.36 Å from a 6-fold site of Al, with 6 O at 2.06 to 2.37 Å. One C lies 0.83 Å from a 6-fold site of Al, with 3 O at 1.34 to 1.43 Å. Those two atoms are 3.18 Å apart.", "relaxation_energy_eV": {"HSE06": 2.29, "DD-r²SCAN": 2.5, "HISS": 2.56, "r²SCAN": 2.02}, "phonon_energy_meV": {"HSE06": 85, "DD-r²SCAN": 88, "HISS": 92, "r²SCAN": 77}, "Huang_Rhys_factor": {"HSE06": 26.0, "DD-r²SCAN": 28.0, "HISS": 27.0, "r²SCAN": 25.0}}, {"charge": -2, "net_spin_μB": 0, "structure_in_HSE06": "One Ca lies 0.40 Å from a 6-fold site of Al, with 6 O at 2.06 to 2.40 Å and 1 C at 2.97 Å. One C lies 0.61 Å from a 6-fold site of Al, with 2 O at 1.35 to 1.36 Å and 1 Ca at 2.97 Å. Those two atoms are 2.97 Å apart.", "relaxation_energy_eV": {"HSE06": 2.43, "DD-r²SCAN": 2.67, "HISS": 2.59, "r²SCAN": 2.48}, "phonon_energy_meV": {"HSE06": 54, "DD-r²SCAN": 55, "HISS": 55, "r²SCAN": 54}, "Huang_Rhys_factor": {"HSE06": 41.0, "DD-r²SCAN": 45.0, "HISS": 43.0, "r²SCAN": 42.0}}], "electron_capture": {"reaction": "C_Al–Ca_Al(-1) + e⁻ → C_Al–Ca_Al(-2)", "centre": "repulsive", "energy_released_eV": {"HSE06": 2.55, "DD-r²SCAN": 3.44, "HISS": 3.15, "r²SCAN": 2.49}, "barrier_on_the_curves_eV": {"HSE06": 0.0, "r²SCAN": 0.0}, "Marcus's_barrier_eV": {"HSE06": 0.0, "DD-r²SCAN": 0.07, "HISS": 0.03, "r²SCAN": 0.01}, "emitted_light_eV": {"HSE06": 0.12, "DD-r²SCAN": 0.77, "HISS": 0.56}, "absorbed_light_that_frees_the_carrier_eV": {"HSE06": 4.84, "DD-r²SCAN": 5.94, "HISS": 5.71, "r²SCAN": 4.51}, "direct_multiphonon_cross_section_at_300_K_cm²": {"HSE06": 2.3e-16, "DD-r²SCAN": 1.5e-17, "HISS": 5.1e-17, "r²SCAN": 2.3e-16}, "its_range_among_the_hybrids_in_decades": 1.2, "in_HSE06": {"coupling_eV_per_u½Å": 0.049, "coupling_taken_at": "C_Al–Ca_Al(-2)", "Sommerfeld_factor_at_300_K": 0.011, "coefficient_at_300_K_cm³_per_s": 4.3e-09, "cross_section_cm²": {"150 K": 6.3e-17, "450 K": 3.9e-16}, "its_activation_energy_near_300_K_eV": 0.04}}, "hole_capture": {"reaction": "C_Al–Ca_Al(-2) + h⁺ → C_Al–Ca_Al(-1)", "centre": "attractive", "energy_released_eV": {"HSE06": 5.57, "DD-r²SCAN": 6.71, "HISS": 6.29, "r²SCAN": 4.66}, "barrier_on_the_curves_eV": {"HSE06": "not found, as the level stops moving", "DD-r²SCAN": "not found, as the level stops moving", "HISS": "not found, as the level stops moving", "r²SCAN": "over 2.5"}, "Marcus's_barrier_eV": {"HSE06": 1.09, "DD-r²SCAN": 1.64, "HISS": 1.34, "r²SCAN": 0.65}, "emitted_light_eV": {"HSE06": 3.28, "DD-r²SCAN": 4.2, "HISS": 3.73, "r²SCAN": 2.64}, "its_width_at_0_K_eV": {"HSE06": 0.64, "DD-r²SCAN": 0.65, "HISS": 0.65, "r²SCAN": 0.63}, "absorbed_light_that_frees_the_carrier_eV": {"HSE06": 8.0, "DD-r²SCAN": 9.37, "HISS": 8.88, "r²SCAN": 7.15}, "doubts_on_the_cross_section": "An attractive centre often captures much faster through its hydrogen-like states.", "direct_multiphonon_cross_section_at_300_K_cm²": {"r²SCAN": "under 1e-24"}, "in_HSE06": {"coupling_eV_per_u½Å": 0.038, "coupling_taken_at": "C_Al–Ca_Al(-1)", "Sommerfeld_factor_at_300_K": 31.0}}, "agreement_between_methods": {"the_level_lies": {"in the gap's upper half": "HSE06, DD-r²SCAN, HISS and r²SCAN"}, "the_electron's_capture_is": {"inverted": "HSE06, DD-r²SCAN, HISS and r²SCAN"}, "the_hole's_capture_is": {"inverted": "HSE06, DD-r²SCAN, HISS and r²SCAN"}, "range_of_λ_among_the_hybrids_as_percent_of_its_mean": 9}, "atoms_in_HSE06": {"orbital_that_takes_the_carrier": "By Löwdin's projections at x = 0.4 and one k-point, which can make like atoms differ, it has 65% on C1 (mostly p), 6% on O1 (mostly p), 6% on O3 (mostly p) and 5% on O2 (mostly p), and 1% on the half of the atoms that is furthest from the defect.", "bonds_and_near_distances_that_change_most_Å_from_-1_to_-2": ["O3–C1 1.428 → 2.223", "O3–Al2 2.110 → 1.879", "Ca1–C1 3.184 → 2.975", "O2–Al4 2.316 → 2.120", "O3–Al1 1.949 → 1.783", "Al3–O3 1.912 → 1.768"], "columns": "atom | place at x = 0, in Å from the defect's middle | move to x = 1, in Å | moments at x = 0 and 1, in μB | Bader charges likewise", "nearest_atoms": ["Ca1 | -0.40 1.40 -0.65 | 0.01 -0.01 0.04 | 0.01 0.00 | 1.56 1.55", "C1 | 0.40 -1.40 0.65 | -0.38 -0.01 -0.35 | 0.57 0.00 | 1.73 1.20", "O1 | 0.72 -0.28 -0.01 | 0.01 -0.08 -0.15 | 0.10 0.00 | -1.45 -1.50", "O2 | 0.54 -2.58 0.02 | -0.04 -0.01 -0.20 | 0.09 0.00 | -1.47 -1.52", "O3 | 1.11 -1.30 1.89 | 0.10 0.09 0.28 | 0.07 0.00 | -1.47 -1.67", "O4 | -2.38 1.42 -0.10 | -0.01 0.00 -0.01 | 0.00 0.00 | -1.67 -1.67", "O5 | 0.43 3.25 -0.10 | 0.00 0.00 0.00 | 0.00 0.00 | -1.68 -1.68", "O6 | -1.22 0.21 -2.40 | 0.00 -0.01 0.01 | 0.00 0.00 | -1.69 -1.69", "O7 | 1.15 1.46 -2.38 | -0.01 0.00 0.00 | 0.00 0.00 | -1.69 -1.69", "O8 | -1.14 2.85 -2.38 | 0.00 0.00 0.01 | 0.00 0.00 | -1.70 -1.70", "Al1 | 2.11 0.21 1.16 | -0.09 -0.14 0.06 | 0.01 0.00 | 2.58 2.59", "Al2 | -0.51 -1.21 3.23 | 0.10 0.00 -0.12 | 0.01 0.00 | 2.59 2.59", "O9 | -2.21 -1.04 -0.20 | -0.10 0.01 -0.02 | 0.02 0.00 | -1.70 -1.68", "Al3 | 2.00 -2.65 2.90 | 0.00 0.05 0.01 | 0.01 0.00 | 2.59 2.58", "Al4 | -0.45 -4.01 -1.51 | 0.03 0.03 0.02 | 0.00 0.00 | 2.58 2.59"]}, "curves_in_HSE06": {"columns": "x | Q in u½Å | the cell's energy in eV above its own minimum, of C_Al–Ca_Al(-1) | of C_Al–Ca_Al(-2). Brackets mark a point that the curve leaves out, as one charge's electrons are changing their state there or before it, and a dash one that wasn't obtained.", "points": ["-0.41 | -1.23 | 2.673 | 6.074", "-0.33 | -0.99 | 1.454 | 4.621", "-0.24 | -0.71 | 0.620 | 3.487", "-0.19 | -0.56 | 0.351 | 3.050", "0.00 | 0.00 | 0.000 | 2.035", "0.20 | 0.60 | 0.192 | 1.445", "0.40 | 1.20 | 0.556 | 0.932", "0.60 | 1.80 | 0.962 | 0.456", "0.80 | 2.40 | 1.400 | 0.121", "1.00 | 2.99 | 1.895 | 0.000", "1.22 | 3.65 | 2.537 | 0.153", "1.43 | 4.28 | 3.312 | 0.607", "1.65 | 4.93 | 4.320 | 1.403", "1.88 | 5.62 | 5.646 | 2.596"]}, "host_crystal": {"primitive_cell_Å": ["-4.7596 0.0000 0.0000", "2.3798 -4.1219 0.0000", "-2.3798 1.3740 4.3321"], "supercell_matrix": [[-2, -3, -1], [0, 2, -1], [3, 0, -1]], "nearest_image_Å": 12.7, "means_over_directions_in_r²SCAN": {"optical_permittivity": 3.1, "static_permittivity": 10.1, "mean_longitudinal_optical_phonon_meV": 108}, "masses_of_one_band_and_valley_in_HSE06": {"electron": {"density_of_states": 0.38, "harmonic_mean": 0.38}, "hole": {"density_of_states": 2.1, "harmonic_mean": 0.9}}}, "notes_on_the_results": {"notes_with_values_in_HSE06_unless_they_name_another_method": ["This C_Al–Ca_Al(-2) lies 0.18 eV above the lowest that was found at that charge, and so is metastable. The level between the two charges' lowest states is at 5.39 eV from the valence band's edge.", "In HSE06, DD-r²SCAN and HISS the level stops moving along the line before it reaches the valence band. An excited state, which an extended curve may follow, or other motions could still take it there, so this doesn't show that holes are captured slowly.", "In r²SCAN the bound on the hole's barrier holds only on this straight line. Two parabolas with the mean relaxation energy would cross at under half that height, so a bent path may be far lower."]}, "run_times": ["HSE06 relaxation and search for lower electronic states in our DFT code, 4 runs (190 atoms): 21 to 34 s each on one H100.", "HSE06 in our DFT code: both charges' relaxations, the points of both curves, and the searches for lower electronic states (190 atoms): 199 s on one H100.", "HSE06 relaxation of the perfect supercell, and band edges in the primitive cell, in our DFT code (190 atoms): 22 s on one H200.", "HSE06 electron–phonon couplings with the band edges in our DFT code (190 atoms): 101 s on one H100.", "DD-r²SCAN in our DFT code: both charges' relaxations, the points of both curves, and the searches for lower electronic states (190 atoms): 219 s on one H100.", "DD-r²SCAN relaxation of the perfect supercell, and band edges in the primitive cell, in our DFT code (190 atoms): 14 s on one H200.", "HISS in our DFT code: both charges' relaxations, the points of both curves, and the searches for lower electronic states (190 atoms): 211 s on one H100.", "HISS relaxation of the perfect supercell, and band edges in the primitive cell, in our DFT code (190 atoms): 28 s on one H200.", "r²SCAN in our DFT code: both charges' relaxations, the points of both curves, and the searches for lower electronic states (190 atoms): 701 s on 32 vCPUs (Intel Xeon 6975P-C).", "r²SCAN relaxation of the perfect supercell, and band edges in the primitive cell, in our DFT code (190 atoms): 12 s on 32 vCPUs (AMD EPYC)."]}